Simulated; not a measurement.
{"formula": "Na3Co(CO3)(PO4)", "space_group": "P2_1", "property": "orbital make-up of the electronic states", "method": {"name": "r²SCAN+U (U = 2.3 eV on Co), with Löwdin's projections of the states", "program": "our DFT code", "known_error": "In our tests on eleven compounds of Cr to Ni, VASP's U, which acts on other orbitals than our DFT code's, gave the d states 1 to 9 points more of the valence edge, in one made the lowest empty state another band's, and moved the d states' centre up by up to 0.4 eV and the anion's p down by up to 0.6 in the five where those were compared, while another choice of orbitals often changes a share by 10 to 60% of itself."}, "notes": ["Our DFT code projects the states on free atoms' orbitals, made orthogonal by Löwdin's method, and our own script averages over energy, so counts and shares are approximate.", "A shell's centre is the mean energy of the middle 80% of its filled states, over all its element's atoms, and its marks are the means around their 10% and 90% points. Its count includes its share of the bonds, so a formally empty shell has one too.", "What a shell has below the lowest energy that is counted, as in the 2s bands of N, O and F, is left out, so its count can be short.", "Energies are from the valence-band top, and states are counted down to −12 eV. A shell may have gaps between its marks, so its centre is a mean and needn't be a level. Weight in a distant band can pull a mark far out, and the centre too.", "The U lowers the filled states of the shell that it acts on and raises the empty ones, so these figures depend on its size.", "The shares of the highest filled and the lowest empty state are means over any states that are degenerate with them. Those within 0.3 eV can differ, since a flatter band nearby can outweigh that state.", "The rest of the states lies in shells that aren't named, such as most elements' outer s, or in no orbital, as between the atoms. Most metals' empty p shells aren't projected on, so their neighbours' counts and shares take in part of that weight.", "The remaining notes are on the crystal's structure and ground state.", "In our tests on oxides, the gap in r²SCAN with a U missed measured ones by 0.5 eV on average, and was about as often too wide as too narrow.", "r²SCAN+U can choose the wrong magnetic order, or give one to a crystal that really has none.", "With a U, an order of the d orbitals can distort a crystal far more than it really does."], "caution": "The crystal's structure or ground state is in some doubt; see the notes after the results.", "structure": {"cell": {"a": 5.103, "b": 6.612, "c": 8.879, "beta": 90.35}, "sites": [["Na", "2a", 0.2327, 0, 0.0814], ["Na", "2a", 0.2494, 0.2514, 0.7364], ["Na", "2a", 0.2487, 0.7469, 0.7364], ["Co", "2a", 0.2176, 0.5035, 0.3561], ["C", "2a", 0.2723, 0.4997, 0.0624], ["P", "2a", 0.2969, 0.9994, 0.4135], ["O", "2a", 0.0483, 0.5031, 0.1293], ["O", "2a", 0.1613, 0.9973, 0.5671], ["O", "2a", 0.2198, 0.1859, 0.3187], ["O", "2a", 0.2226, 0.8132, 0.3166], ["O", "2a", 0.2834, 0.4991, 0.9181], ["O", "2a", 0.4024, 0.4984, 0.5598], ["O", "2a", 0.4828, 0.4965, 0.1431]], "relaxed_in": "r²SCAN+U (U = 2.3 eV on Co)", "starting_structure": "a calculated one from the Materials Project"}, "values": {"filled_shells": {"Co 3d": {"electrons_per_atom": 7.2, "centre_eV": -2.32, "lower_mark_eV": -5.0, "upper_mark_eV": -0.2}, "C 2p": {"electrons_per_atom": 1.4, "centre_eV": -6.44, "lower_mark_eV": -6.9, "upper_mark_eV": -5.6}, "P 3p": {"electrons_per_atom": 1.1, "centre_eV": -5.5, "lower_mark_eV": -6.5, "upper_mark_eV": -3.1}, "O 2p": {"electrons_per_atom": 5.0, "centre_eV": -3.4, "lower_mark_eV": -7.0, "upper_mark_eV": -1.0}}, "shares_within_0.3_eV_of_the_valence_band_top_percent": {"Co 3d": 62, "O 2p": 37, "the rest": 1}, "shares_within_0.3_eV_of_the_conduction_band_bottom_percent": {"Co 3d": 95, "O 2p": 3, "the rest": 2}, "shares_of_the_highest_filled_state_percent": {"Co 3d": 60, "O 2p": 39, "the rest": 1}, "shares_of_the_lowest_empty_state_percent": {"Co 3d": 95, "O 2p": 2, "the rest": 2}}, "ground_state": {"method": "r²SCAN+U", "program": "our DFT code", "energy_above_hull_meV_per_atom": 0, "magnetic_order": "antiferromagnetic"}, "notes_on_the_results": {"notes": ["The remaining notes are on the crystal's structure and ground state.", "The crystal's structure is within 0.1 Å of space group P2_1/m.", "The crystal's relaxation began in space group P2_1/m with 26 atoms in the primitive cell, and didn't keep that symmetry.", "The electrons with a U may settle in several states, and this is the lowest that a search found in this cell."]}, "run_times": {"this_property": ["Our DFT code, r²SCAN+U single point with density of states (52 atoms, 3×3×3 k-mesh, 7×7×7 k-mesh for the density of states, spin-polarised): 17 min on 16 vCPUs (AMD EPYC)."]}}